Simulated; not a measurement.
{"material": "amorphous Si₆₁Al₃₉ oxynitride with 47% N", "family": "silicate glasses and oxynitrides", "design": {"base": "Si", "second": "Al", "second_percent": 39, "third": null, "third_percent": 0, "fourth": null, "fourth_percent": 0, "nitrogen": 47}, "nominal_atomic_percent": {"Al": 15.84, "N": 27.91, "O": 31.47, "Si": 24.78}, "method": "The learned potential PET-MAD-S 1.6 cooled 6 melts of about 100 atoms (starting temperature 4000 to 4300 K) at 89 to 94 K/ps, with its pressure corrected to DFT's, to 45% of their starting temperature, and then to 300 K in a few ps. r²SCAN+rVV10 then relaxed each glass's atoms and volume at 0 K. Springs kept the hot anions from pairing. So fast a quench leaves more disorder than a real glass has, and the composition may really crystallise or unmix. VASP then calculated the cells in r²SCAN+rVV10 at one k-point, without spin. A cell counts as relaxed if no force is over 0.15 eV/Å. A learned potential proposes how the ions follow a strain or a field, and directions in which it slides are pinned. That can leave one cell's modulus a fifth too high. The moduli are Voigt's averages, an upper bound. Neighbours are counted within 1.32 times the cation's usual distance to its three nearest anions, and their means are over the cations. The mean bond length averages each kind of bond's median. The formation energy is from the elements' crystals and molecules, whose runs had their own cutoff and k-meshes, with no correction. The electrons' responses are plain r²SCAN's. The spectrum is of independent electrons on a finer mesh, with the empty bands raised by HSE06's shift. Tauc's line is fitted where α is 30,000 to 200,000 per cm, and no gap is given where it ends well below the cells' lowest transitions. The index is at 633 nm, from ε∞ in a finite field, with that spectrum's dispersion.", "check_against_measurements": {"summary": "Against measurements on dense films and bulk glasses of oxides and oxynitrides, this method's mean error, and its root-mean-square error in a change, were: density 1% low and 5% (45 cases); Young's modulus 18% low and 21% (29 cases); index 1% high and 3% (34 cases); dielectric constant κ 3% low and 37% (76 cases); Tauc gap 13% low and 23% (31 cases, and 1 with no value). Over amorphous materials of all sorts, they were 1% high and 2% for 50 bond lengths, and 1% high and 13% for 53 coordination numbers. No formation energy or thermal conductivity was compared.", "properties": {"density": {"bar": "met", "least_change_taken_as_resolved": "12%"}, "Young's modulus": {"bar": "missed, with an error in a change of 21% (23% among films), against a bar of 11% and 64% for predicting no change", "least_change_taken_as_resolved": "26%"}, "refractive index": {"bar": "missed, with an error in a change of 4.1% among films, against a bar of 3.5% and 19% for predicting no change", "least_change_taken_as_resolved": "7%"}, "dielectric constant κ": {"bar": "missed, with an error in a change of 37% (45% among films), against a bar of 15% and 90% for predicting no change", "least_change_taken_as_resolved": "57%"}, "Tauc gap": {"bar": "missed, with an error in a change of 23%, against a bar of 9% and 39% for predicting no change", "least_change_taken_as_resolved": "26%"}, "mean bond length": {"bar": "missed, with an error in a change of 2.7% among films, against a bar of 2% and 22% for predicting no change", "least_change_taken_as_resolved": "4%"}, "mean coordination number": {"bar": "missed, with an error in a change of 13% (15% among films), against a bar of 10% and 69% for predicting no change", "least_change_taken_as_resolved": "17%"}}}, "density_g_per_cm3": {"mean": 2.879, "standard_error": 0.024, "cells": 6}, "youngs_modulus_gpa": {"mean": 166.122, "standard_error": 3.829, "cells": 6}, "refractive_index": {"mean": 1.794, "standard_error": 0.009, "cells": 4}, "static_dielectric_constant": {"mean": 7.784, "standard_error": 0.454, "cells": 4}, "tauc_gap_ev": {"mean": 5.26, "standard_error": 0.139, "cells": 4}, "mean_coordination": {"mean": 4.123, "standard_error": 0.013, "cells": 6}, "mean_bond_length_angstrom": {"mean": 1.757, "standard_error": 0.003, "cells": 6}, "formation_energy_ev_per_atom": {"mean": -2.09, "standard_error": 0.01, "cells": 6}, "reuss_lower_bound_on_youngs_modulus_gpa": 157.148, "neighbours": {"Al": {"N": {"number": 2.2, "median_distance_angstrom": 1.889}, "O": {"number": 2.105, "median_distance_angstrom": 1.824}}, "N": {"Al": {"number": 1.251, "median_distance_angstrom": 1.889}, "Si": {"number": 2.018, "median_distance_angstrom": 1.723}}, "O": {"Al": {"number": 1.064, "median_distance_angstrom": 1.824}, "Si": {"number": 1.362, "median_distance_angstrom": 1.64}}, "Si": {"N": {"number": 2.277, "median_distance_angstrom": 1.723}, "O": {"number": 1.73, "median_distance_angstrom": 1.64}}}, "spectrum": {"note": "Near and below the gap it includes the defect states that so fast a quench leaves.", "photon_energy_ev": [4.3, 4.8, 5.3, 5.8, 6.3, 6.8, 7.3, 7.8, 8.3], "epsilon_2": [0.002, 0.011, 0.046, 0.153, 0.294, 0.586, 0.942, 1.422, 2.07]}, "notes_on_the_results": {"remarks": ["HSE06's highest filled and lowest empty levels at Γ, which may be a defect's, lie 4.73, 4.39, 4.84, 4.52 eV apart in the cells. It puts the six levels on each side of the gap 0.93 eV further apart, on average, than r²SCAN does.", "Tauc's line is fitted to the cells' mean r²SCAN spectrum of independent electrons, raised by that much, where α is 30,000 to 200,000 cm⁻¹. α first reaches 10,000 cm⁻¹ at 5.55 eV and 100,000 cm⁻¹ at 6.85 eV.", "The cells' own indices are 1.782, 1.818, 1.779, 1.799, and those cells' mean density is 2.881 g/cm³."]}, "run_times": ["melt and quench on the learned potential PET-MAD-S 1.6 (with VASP's single points, to correct its pressure), 6 runs (96 to 101 atoms): 6,563 to 9,833 s each on 4 vCPUs (AMD EPYC).", "r²SCAN+rVV10 relaxation in VASP, 6 runs (96 to 101 atoms): 256 to 337 s each on 16 vCPUs (AMD EPYC).", "r²SCAN response to a field in VASP, 4 runs (96 to 101 atoms): 660 to 911 s each on 16 vCPUs (AMD EPYC).", "r²SCAN+rVV10 force constants in VASP, 4 runs (96 to 101 atoms): 387 to 627 s each on 16 vCPUs (AMD EPYC, Intel Xeon).", "r²SCAN+rVV10 elastic constants in VASP, 6 runs (96 to 101 atoms): 658 to 884 s each on 16 vCPUs (AMD EPYC).", "HSE06 levels in VASP, 4 runs (96 to 101 atoms): 81 to 591 s each on 16 vCPUs (AMD EPYC).", "r²SCAN optical spectrum in VASP, 4 runs (96 to 101 atoms): 378 to 558 s each on 16 vCPUs (AMD EPYC)."]}